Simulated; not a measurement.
{"formula": "La3Se4", "space_group": "I-43d", "property": "relaxed structure and ground state", "method": {"name": "SCAN", "program": "VASP 6.6.1", "in_general": "The crystal is relaxed with density functional theory in VASP, a plane-wave PAW code, using SCAN, a meta-GGA functional, with spin. DFT starts from a learned potential's guess (PET-MAD or PET-OMat) where that lies near the starting structure, and from the starting structure too where the guess goes far. A few collinear magnetic orders are tried wherever a moment survives, and the relaxation keeps the starting symmetry unless such an order lowers it. All this is at 0 K, for perfectly ordered crystals, without zero-point energy, spin–orbit coupling, a Hubbard U or long-range dispersion forces. VASP gives the energies, forces and stresses, and our own optimiser moves the atoms and the cell, with the stress corrected for the finite cutoff."}, "structure": {"cell": {"a": 9.093}, "sites": [["La", "12a", 0.375, 0, 0.25], ["Se", "16c", 0.0743, 0.0743, 0.0743]], "relaxed_in": "SCAN", "starting_structure": "a measured one from the Crystallography Open Database", "before_relaxation": {"space_group": "I-43d", "cell": {"a": 9.06}, "sites": [["La", "12a", 0.375, 0, 0.25], ["Se", "16c", 0.075, 0.075, 0.075]]}}, "values": {"volume_Å3_per_atom": 26.85, "density_g_per_cm3": 6.47, "formation_energy_eV_per_atom": -2.258, "band_gap_eV": 0.0, "magnetic_order": "none"}, "measured": ["Measured at an unlisted temperature: a = 9.060 Å (Solid Compound of Transition Elements, Int. Conference Stuttgart 1979, page 114, 1973; COD 1537932). The relaxed volume is 1.1% larger. In the measured cell, the relaxed fractional coordinates put every atom within 0.02 Å of its measured place."], "notes_on_the_results": {"notes": ["Relaxed La₃Se₄: space group I-43d, 14 atoms in the primitive cell, 26.85 Å³ per atom, 6.47 g/cm³", "Neighbours: La has 8 Se (4 at 3.06 and 4 at 3.24 Å). Se has 6 La (3 at 3.06 and 3 at 3.24 Å).", "Formation energy: −2.258 eV per atom, from double hcp La (space group P6_3/mmc) and trigonal Se (space group P3_121).", "Magnetism: no moments.", "This is the lowest state found from two collinear starts. On the structure relaxed from parallel spins, rougher runs with fewer k-points give the states these energies in meV per La: parallel, −2.9; no moments, 0. With the full k-points, and relaxed only where that promised a gain, none of them keeps its moments.", "Band gap (SCAN): none, so it is a metal. The density of states at the Fermi level, averaged over about 0.1 eV, is 0.97 per eV per atom."]}, "run_times": {"this_calculation": ["VASP, SCAN single point, 6 runs (14 atoms): from 3.6 min (4×4×4 k-mesh, light settings) to 19 min (5×5×5 k-mesh, spin-polarised) on 4 vCPUs (AMD EPYC), summing to 58 min.", "The learned potential PET-OMat, finite-difference Hessian to precondition DFT's relaxation (14 atoms): 7 s on 4 vCPUs (Intel Xeon).", "VASP, SCAN relaxation (14 atoms, 4×4×4 k-mesh, 3 steps): 3.0 min on 16 vCPUs (Intel Xeon).", "VASP, SCAN single point with band energies (14 atoms, 5×5×5 k-mesh, bands at 32 k-points): 3.4 min on 16 vCPUs (AMD EPYC).", "Together these used 5.6 vCPU-hours."]}}